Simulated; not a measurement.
{"formula": "RbH5P2O8", "space_group": "C2/c", "property": "lattice thermal conductivity", "of": {"temperature_K": 300}, "method": {"name": "harmonic phonons by finite displacements in r²SCAN", "program": "Our DFT code for the forces and phonopy 4.13 for the interpolation, with our own scripts for the force constants and sums", "known_error": "In our tests of r²SCAN, 11 of 136 crystals with a measured structure had an imaginary mode, and in 7 crystals whose lowest mode was at 20i to 73i cm⁻¹, VASP's lay within 9 cm⁻¹ of it."}, "notes": ["The remaining notes are on the crystal's structure and ground state.", "The gap in r²SCAN is typically 20 to 30% too narrow, by our tests."], "caution": "Some of these results are doubtful; see the notes after them.", "values": {"conductivity_W_per_m_K": null}, "structure": {"cell": {"a": 10.263, "b": 7.778, "c": 9.578, "beta": 102.03}, "sites": [["Rb", "4a", 0, 0, 0], ["H", "4e", 0, 0.304, 0.25], ["H", "8f", 0.1574, 0.4599, 0.4804], ["H", "8f", 0.181, 0.2619, 0.8209], ["P", "8f", 0.1822, 0.4469, 0.1981], ["O", "8f", 0.0819, 0.2994, 0.1777], ["O", "8f", 0.1497, 0.4153, 0.5766], ["O", "8f", 0.179, 0.1311, 0.8136], ["O", "8f", 0.1897, 0.4573, 0.8368]], "relaxed_in": "r²SCAN", "starting_structure": "a calculated one from the Materials Project"}, "ground_state": {"method": "r²SCAN", "program": "our DFT code", "energy_above_hull_meV_per_atom": 0, "magnetic_order": "none"}, "notes_on_the_results": {"notes": ["No conductivity was calculated, since the Boltzmann equation needs every phonon to be real.", "There are imaginary modes at 6 of the 6 wavevectors that were calculated. The lowest calculated mode is 415i cm⁻¹ at Γ. It has 55% of its kinetic energy on H, 25% on O and 19% on P. H moves furthest. So the crystal would distort at 0 K, unless zero-point motion prevents it. Heat can make such a structure stable, which harmonic phonons can't show."]}, "run_times": {"this_property": ["Our DFT code, r²SCAN single point (32 atoms, 32 k-points): 13 s on 4 vCPUs (AMD EPYC).", "Our DFT code, r²SCAN single point, 228 runs: from 5 s (32 atoms, 32 k-points) to 25 s (64 atoms, 16 k-points) on 16 vCPUs (AMD EPYC), summing to 61 min.", "Our DFT code, r²SCAN DFPT permittivity and Born charges with their ground state (32 atoms, 30 k-points, further k-points of its own for the field's response): 21 s on 16 vCPUs (AMD EPYC).", "phonopy, phonon spectrum and thermal properties from given force constants (32 atoms): 14 s on 4 vCPUs (AMD EPYC).", "phonopy, phonon density of states from given force constants (32 atoms): 6 s on 4 vCPUs (AMD EPYC).", "Together these used 16 vCPU-hours."]}}